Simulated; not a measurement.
{"formula": "Ba2YCu4O8", "space_group": "Cmmm", "property": "Raman spectrum", "method": {"name": "harmonic modes at Γ, from force constants by displacements in r²SCAN", "program": "The DFT code, with our own scripts for the modes and their symmetries", "known_error": "In our tests on 8 metals, half of 23 measured Raman lines were met within 2.1%, but three were 13 to 15% off."}, "notes": ["Only a few kinds of bond are examined in naming a mode's motion, so it may also stretch others.", "The lines' areas aren't calculated.", "The magnetic order has less symmetry than the atoms, and the modes are averaged over its domains, so any splitting that it causes is left out.", "Scattering by magnons is left out.", "The k-points can move a metal's low modes far: in our tests a denser mesh raised one by half in one metal, and made a large imaginary one real in another.", "The remaining notes are on the crystal's structure and ground state.", "Without a U, r²SCAN can turn an insulating oxide or halide with moments into a metal.", "r²SCAN can give a metal moments that are too large, or that the real one lacks, and can choose the wrong order."], "caution": "Some of these results are doubtful; see the notes after them.", "structure": {"cell": {"a": 3.854, "b": 27.102, "c": 3.857}, "sites": [["Ba", "4i", 0, 0.1352, 0], ["Y", "2a", 0, 0, 0], ["Cu", "4j", 0, 0.2872, 0.5], ["Cu", "4j", 0, 0.4389, 0.5], ["O", "4i", 0, 0.4472, 0], ["O", "4j", 0, 0.0525, 0.5], ["O", "4j", 0, 0.2182, 0.5], ["O", "4j", 0, 0.3543, 0.5]], "relaxed_in": "r²SCAN", "starting_structure": "a measured one from the Crystallography Open Database"}, "values": {"lines_allowed_by_symmetry": 21, "strongest_line_cm-1": null, "strongest_line_percent_of_area": null, "strongest_line_efficiency_1e-9_per_cm_per_sr": null, "total_efficiency_1e-9_per_cm_per_sr": null, "lines": [{"frequency_cm-1": 46, "symmetry": "B3g", "kinetic_energy_and_motion": "Ba 70%, Cu 18%"}, {"frequency_cm-1": 69, "symmetry": "B1g", "kinetic_energy_and_motion": "Ba 83%"}, {"frequency_cm-1": 100, "symmetry": "Ag", "kinetic_energy_and_motion": "Ba 85%"}, {"frequency_cm-1": 135, "symmetry": "B3g", "kinetic_energy_and_motion": "Cu 84%"}, {"frequency_cm-1": 137, "symmetry": "B1g", "kinetic_energy_and_motion": "Cu 66%, O 23%"}, {"frequency_cm-1": 138, "symmetry": "B3g", "kinetic_energy_and_motion": "Cu 62%, Ba 20%, O 18%"}, {"frequency_cm-1": 140, "symmetry": "Ag", "kinetic_energy_and_motion": "Cu 86%"}, {"frequency_cm-1": 170, "symmetry": "B3g", "kinetic_energy_and_motion": "O 98%"}, {"frequency_cm-1": 207, "symmetry": "B1g", "kinetic_energy_and_motion": "Cu 67%, O 28%"}, {"frequency_cm-1": 236, "symmetry": "Ag", "kinetic_energy_and_motion": "Cu 72%, O 27%"}, {"frequency_cm-1": 248, "symmetry": "B3g", "kinetic_energy_and_motion": "O 86%"}, {"frequency_cm-1": 319, "symmetry": "B1g", "kinetic_energy_and_motion": "O 77%, Cu 23%"}, {"frequency_cm-1": 338, "symmetry": "Ag", "kinetic_energy_and_motion": "O 100%"}, {"frequency_cm-1": 365, "symmetry": "B1g", "kinetic_energy_and_motion": "O 86%"}, {"frequency_cm-1": 366, "symmetry": "B3g", "kinetic_energy_and_motion": "O 86%"}, {"frequency_cm-1": 413, "symmetry": "Ag", "kinetic_energy_and_motion": "O 98%"}, {"frequency_cm-1": 495, "symmetry": "Ag", "kinetic_energy_and_motion": "O 100%; stretches Cu–O"}, {"frequency_cm-1": 558, "symmetry": "B1g", "kinetic_energy_and_motion": "O 88%; stretches Cu–O"}, {"frequency_cm-1": 559, "symmetry": "B3g", "kinetic_energy_and_motion": "O 88%; stretches Cu–O"}, {"frequency_cm-1": 579, "symmetry": "B1g", "kinetic_energy_and_motion": "O 91%; stretches Cu–O"}, {"frequency_cm-1": 599, "symmetry": "Ag", "kinetic_energy_and_motion": "O 73%, Cu 27%; stretches Cu–O"}], "optical_modes_by_where_symmetry_allows_them": {"Raman": "7Ag + 7B1g + 7B3g", "infrared": "7B1u + 7B2u + 7B3u"}}, "ground_state": {"method": "r²SCAN", "program": "dft", "energy_above_hull_meV_per_atom": 0, "magnetic_order": "antiferromagnetic"}, "notes_on_the_results": {"notes": ["In r²SCAN the crystal has no gap, so any laser would be in resonance.", "In its harmonic spectrum, by frozen waves, a mode at Γ or on the zone's boundary is too soft, beside the calculation's noise, to be sure of its frequency or that it's real.", "The remaining notes are on the crystal's structure and ground state.", "Learned potentials relaxed some other structures of this formula and put them higher, and DFT didn't calculate them, so one may still be lower."]}, "run_times": {"this_property": ["r²SCAN finite-difference Γ-point phonons with their ground state (30 atoms, 243 k-points, spin-polarised): 6.6 h on 16 vCPUs (Intel Xeon)."]}}